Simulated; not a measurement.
{"formula": "Zr4C2S", "space_group": "R-3m", "property": "Bader charges", "method": {"name": "r²SCAN, with Bader's analysis of the density", "program": "our DFT code", "known_error": "In our tests on over 100 crystals, our DFT code's and VASP's mean charges of an element differed by 0.01 e in the median, and by about 0.3 e at most, in perchlorates, where our DFT code's match a calculation with all the electrons."}, "notes": ["Sites are numbered by element in the order of the structure's list, and are given only where an element's atoms differ by 0.05 e or more.", "A Bader charge is not an oxidation state: in a salt it's usually smaller, and in an alloy it also counts how the atoms share the space.", "Our own script averages the atoms' charges, and gives any maximum of the density on a bond between two like atoms of a non-metal or metalloid to those atoms.", "Electrons between the atoms, as in an electride, count as an atom's unless the density has a maximum there."], "caution": "The crystal's structure or ground state is in some doubt; see the notes after the results.", "structure": {"cell": {"a": 3.397, "c": 34.382}, "sites": [["Zr", "6c", 0, 0, 0.1257], ["Zr", "6c", 0, 0, 0.2798], ["C", "6c", 0, 0, 0.4217], ["S", "3a", 0, 0, 0]], "relaxed_in": "r²SCAN", "starting_structure": "a calculated one from the Alexandria database"}, "values": {"mean_charges_e": {"Zr": 1.46, "C": -2.22, "S": -1.39}, "charges_of_unlike_sites_e": {"Zr1": 1.07, "Zr2": 1.84}, "mean_basin_volumes_Å3": {"Zr": 15.8, "C": 15.1, "S": 21.2}}, "ground_state": {"method": "r²SCAN", "program": "our DFT code", "energy_above_hull_meV_per_atom": 42, "magnetic_order": "ferromagnetic", "kind_of_order_is_decided_in_this_method": false}, "notes_on_the_results": {"notes": ["The remaining notes are on the crystal's structure and ground state.", "The magnetic order is undecided, since a rougher run with opposed spins, which are slight within the atomic spheres, ended near or below parallel spins and wasn't followed up. DFT often gives a metal weak moments that the real one lacks, so this one's may not be real."]}, "run_times": {"this_property": ["Our DFT code, r²SCAN single point with Bader charges (7 atoms, 1,024 k-points, spin-polarised): 23 s on 16 vCPUs (AMD EPYC)."]}}